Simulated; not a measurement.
{"formula": "Ba3Y2WO9", "space_group": "Immm", "property": "electronic permittivity and Born charges", "method": {"name": "HSE06 perturbation theory, with the ions held, on the structure from r²SCAN", "program": "dft", "known_error": "In our tests of HSE06 on 19 crystals without moments, the electronic permittivity was typically 2% from the measured one, and at worst 35% too low."}, "notes": ["The indices and the reflectance, at normal incidence, hold well below the gap and above the vibrations, and the polarisability is by Clausius and Mossotti's relation. A single permittivity is a mean over directions, and the single index and the reflectance follow from the mean electronic permittivity. The principal indices are listed lowest first, and the birefringence is their spread.", "Tensors have x along a and y in the plane of a and b, and a Born tensor is that of the atom at its site's listed position, with a row for each direction of the field. An element's sites are numbered in the structure's order.", "The values leave out spin–orbit coupling.", "The remaining notes are on the crystal's structure and ground state.", "The gap in r²SCAN is typically 20 to 30% too narrow, by our tests."], "caution": "Some of these results are doubtful; see the notes after them.", "structure": {"cell": {"a": 6.032, "b": 8.546, "c": 18.089}, "sites": [["Ba", "4g", 0, 0.2364, 0], ["Ba", "8l", 0, 0.2596, 0.3387], ["Y", "2b", 0, 0.5, 0.5], ["Y", "2c", 0.5, 0.5, 0], ["Y", "4i", 0, 0, 0.172], ["W", "4j", 0.5, 0, 0.3348], ["O", "4h", 0, 0.2464, 0.5], ["O", "8l", 0, 0.2731, 0.1695], ["O", "8m", 0.2497, 0, 0.0897], ["O", "8m", 0.2705, 0, 0.2608], ["O", "8m", 0.2749, 0, 0.4106]], "relaxed_in": "r²SCAN", "starting_structure": "a calculated one from the Materials Project"}, "values": {"electronic_permittivity": 4.08, "refractive_index": 2.02, "principal_refractive_indices": [2.02, 2.021, 2.021], "birefringence": 0.001, "reflectance_below_the_gap": 0.114, "electronic_polarisability_Å3_per_formula_unit": 28.2, "electronic_permittivity_tensor": [[4.09, 0, 0], [0, 4.08, 0], [0, 0, 4.08]], "born_charges_e": [{"site": "Ba1", "mean": 2.74, "tensor": [[2.56, 0, 0], [0, 2.72, 0], [0, 0, 2.94]]}, {"site": "Ba2", "mean": 2.73, "tensor": [[2.81, 0, 0], [0, 2.74, -0.07], [0, -0.06, 2.63]]}, {"site": "Y1", "mean": 3.99, "tensor": [[3.7, 0, 0], [0, 4.07, 0], [0, 0, 4.2]]}, {"site": "Y2", "mean": 4.54, "tensor": [[4.51, 0, 0], [0, 4.66, 0], [0, 0, 4.45]]}, {"site": "Y3", "mean": 4.49, "tensor": [[4.67, 0, 0], [0, 4.38, 0], [0, 0, 4.42]]}, {"site": "W", "mean": 7.55, "tensor": [[7.63, 0, 0], [0, 7.53, 0], [0, 0, 7.5]]}, {"site": "O1", "mean": -2.76, "tensor": [[-2.2, 0, 0], [0, -3.73, 0], [0, 0, -2.35]]}, {"site": "O2", "mean": -2.7, "tensor": [[-1.75, 0, 0], [0, -4.65, 0.13], [0, 0.1, -1.71]]}, {"site": "O3", "mean": -2.69, "tensor": [[-2.9, 0, 0.67], [0, -2.25, 0], [0.71, 0, -2.93]]}, {"site": "O4", "mean": -2.76, "tensor": [[-3.32, 0, -1.53], [0, -1.77, 0], [-1.49, 0, -3.19]]}, {"site": "O5", "mean": -2.71, "tensor": [[-3.22, 0, 1.47], [0, -1.7, 0], [1.52, 0, -3.22]]}]}, "ground_state": {"method": "r²SCAN", "program": "dft", "energy_above_hull_meV_per_atom": 13, "magnetic_order": "none"}, "notes_on_the_results": {"notes": ["Those differ slightly, which adds to the error of any difference between the runs, and can by itself fail a check.", "The field's k-mesh was a little too coarse. So HSE06's response is corrected by two thirds of the change that r²SCAN shows from that mesh to a converged one, since HSE06's electronic permittivity changed by about that share in our tests. Uncorrected, the mean electronic permittivity is 4.06.", "The structure's stability wasn't tested in HSE06. In r²SCAN a vibration at Γ is imaginary, at 116i cm⁻¹.", "The remaining notes are on the crystal's structure and ground state.", "The crystal lies 13 meV per atom above another structure of this formula, one built by analogy with a form of Ba₃Lu₂MoO₉, in space group P-3m1."]}, "run_times": {"this_property": ["HSE06 single point (30 atoms, 9 k-points): 25 s on 16 vCPUs (Intel Xeon).", "HSE06 DFPT permittivity and Born charges with their ground state (30 atoms, 9 k-points): 18 min on 16 vCPUs (Intel Xeon).", "r²SCAN DFPT permittivity and Born charges with their ground state (30 atoms, 9 k-points): 2.0 min on 16 vCPUs (Intel Xeon).", "r²SCAN DFPT permittivity and Born charges with their ground state (30 atoms, 48 k-points, further k-points of its own for the field's response): 87 s on 16 vCPUs (Intel Xeon).", "Together these used 5.9 vCPU-hours."]}}